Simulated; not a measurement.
{"formula": "BaAg2SnTe4", "space_group": "I222", "property": "electric field gradients and quadrupole couplings", "method": {"name": "r²SCAN+rVV10", "program": "dft", "known_error": "In our tests on 74 crystals, 83 quadrupole couplings of various elements lay typically 10% from the measured ones, and within 25% four times in five, though small ones can be far off."}, "notes": ["The gradients are for atoms at rest. Vzz is the tensor's principal value of largest size. A coupling is the size of eQVzz/h, for the isotope's tabulated quadrupole moment Q (Stone, IAEA, INDC(NDS)-0833, 2021).", "Spin–orbit coupling is left out, which can move the gradients at and beside Sn and Te. In our tests it moved some heavy elements' by next to nothing, and Bi's in Bi₂Se₃ by over half.", "The remaining notes are on the crystal's structure and ground state.", "r²SCAN+rVV10 puts Cu's and Ag's filled d levels too high, so such a compound's gap is typically 0.6 to 1.1 eV too narrow, and can close."], "caution": "The crystal's structure or ground state is in some doubt; see the notes after the results.", "structure": {"cell": {"a": 7.592, "b": 8.044, "c": 8.778}, "sites": [["Ag", "4i", 0, 0, 0.3318], ["Ba", "2b", 0.5, 0, 0], ["Sn", "2d", 0, 0.5, 0], ["Te", "8k", 0.2117, 0.2999, 0.1785]], "relaxed_in": "r²SCAN+rVV10", "starting_structure": "a calculated one, made by putting other elements into a structure from the Materials Project or the Crystallography Open Database and relaxing it with the learned potential PET-OMat"}, "values": {"sites": {"Ag": {"Vzz_1e21_V_per_m2": -13.3, "asymmetry": 0.26}, "Ba": {"Vzz_1e21_V_per_m2": -1.62, "asymmetry": 0.45, "Vzz_axis": "along c", "isotope": "137Ba", "quadrupole_coupling_size_MHz": 9.24, "highest_NQR_line_MHz": 4.77}, "Sn": {"Vzz_1e21_V_per_m2": 1.35, "asymmetry": 0.39}, "Te": {"Vzz_1e21_V_per_m2": 42.7, "asymmetry": 0.7}}}, "ground_state": {"method": "r²SCAN+rVV10", "program": "dft", "energy_above_hull_meV_per_atom": 35, "magnetic_order": "none"}, "notes_on_the_results": {"notes": ["The remaining notes are on the crystal's structure and ground state.", "Another structure of this formula, one from our own calculations in space group Ama2, lies 19 meV per atom below the crystal."]}, "run_times": {"this_property": ["r²SCAN+rVV10 single point with electric field gradients (8 atoms, 192 k-points): 30 s on 4 vCPUs (AMD EPYC)."]}}